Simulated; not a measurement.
{"reaction": "AlCl3(AsH3) → AlCl3 + AsH3", "what": "Loss of AsH3 from (arsine)trichloroaluminium as a neutral molecule, in the gas", "ligands": {"AsH3": "arsine"}, "about": "Each species is calculated as one uncharged molecule in vacuum, in its lowest form found, whatever its form in a real solid, liquid or vapour. Molecules are chosen to fill series, and some have never been made.", "series": ["Loss of AsH3 from MCl3(AsH3) as a neutral molecule, in the gas", "Loss of L from AlCl3L as a neutral molecule, in the gas", "Loss of AsH3 from Al(AsH3)Z3 as a neutral molecule, in the gas"], "method": {"program": "The DFT code, in Gaussian basis sets, with all electrons and scalar relativity (X2C).", "structures": "Shapes, conformers and spins were searched with the learned potential OrbMol-v2. The lowest few of each spin were then relaxed in PBE0-D3(BJ), which also gave the harmonic vibrations. That used x2c-TZVPPall on C and H, and the energies' basis on other atoms.", "energies": "Single points on those structures, each with a search for lower electronic states, in x2c-TZVPPall (quadruple zeta from K on) with added diffuse functions, and with no counterpoise correction. Open shells are unrestricted, and so is a singlet where that lowers it. Each species has the spin that is lowest in ωB97M-V, which is the main method. ωB97M(2) is a double hybrid.", "CCSD(T)": "On restricted Hartree–Fock orbitals, in x2c-TZVPPall, plus MP2's change on going to x2c-QZVPPall with added diffuse functions. Hf to Hg instead have cc-pwCVTZ-PP and cc-pwCVQZ-PP, with core potentials. The valence is correlated, with any shells just under it, and the rest is frozen. It isn't extrapolated to a complete basis.", "thermal_terms": "An ideal gas at 1 bar, of rigid rotors with PBE0-D3(BJ)'s unscaled harmonic vibrations. The entropy of modes under about 100 cm⁻¹ is damped by Grimme's formula. Only one conformer counts, so entropies and free energies of floppy molecules are rough. All the methods share these terms, and the spin–orbit shift.", "charges_and_bond_orders": "Intrinsic charges and spin populations come from the DFT code's own form of intrinsic atomic orbitals, and bond orders are Wiberg–Mayer indices in similar orbitals.", "spin_orbit_coupling": "Only degenerate radicals' first-order lowering is counted, from their PBE0 orbitals, or for a free atom from the DFT code's built-in PBE atom."}, "check_against_measurements": "On 25 measured binding enthalpies of neutral ligands (mostly CO on transition metals, and amines and ethers on group 13), ωB97M-V is off by a mean of 13 kJ/mol (12%), and misses the marks that were set beforehand. Its changes between like molecules are 52% off, and 23 of the 27 clear ones have the right sign. The other methods' mean errors are PBE0-D3(BJ) 14% (a miss), r²SCAN-D4 17% (a miss), ωB97M(2) 27% (a miss), CCSD(T) 9.9% on 18. CCSD(T)'s leaves out 2 cases with a free Cu atom or opposed spins, withheld by a rule made after this check showed that such values can be far off.", "check_of_the_search": "Of 139 random reactions that were searched again, with 2.5 times the effort and other random starts, 0 of 263 species and 2 of 32 saddles came out over 4 kJ/mol lower. The largest fall in a barrier was 41 kJ/mol (13%). The reaction enthalpies moved by a mean of 0.1 kJ/mol (0.04%). That leaves out 1 whose repeat hadn't ended.", "products_less_reactants": {"enthalpy_at_298_K_kJ_per_mol": {"ωB97M-V": 58.7, "PBE0-D3(BJ)": 68.6, "r²SCAN-D4": 61.5, "ωB97M(2)": 61.0, "CCSD(T)": 58.1}, "agreement": "The 5 values agree on its sign. They span 10 kJ/mol, or 18% of ωB97M-V's.", "its_parts_kJ_per_mol": {"ωB97M-V electronic energy": 66.0, "spin–orbit shift": 0.0, "PBE0-D3(BJ) zero-point energy": -7.2, "heating to 298 K": -0.1}, "PBE0-D3(BJ)_entropy_at_298_K_J_per_mol_K": 137, "ωB97M-V_Gibbs_energy_at_1_bar_kJ_per_mol": {"298 K": 18, "500 K": -12, "700 K": -41}, "D3(BJ)_dispersion's_part_of_PBE0's_value_kJ_per_mol": 12.1}, "the_broken_bond_in_PBE0-D3(BJ)": {"ligand": "AsH3", "distances_Å": {"Al–As": 2.577}, "bond_order": 0.5, "relaxed_force_constant_N_per_m": 64, "ligand's_intrinsic_charge_e": 0.32, "ligand's_Bader_charge_e": 0.06, "electronic_energy_to_part_the_unrelaxed_fragments_kJ_per_mol": 106, "their_relaxation_afterwards_kJ_per_mol": {"the rest": -21, "the ligand": -9}}, "ceilings_on_the_rate": {"method": "A rough ceiling, as no path was searched: the equilibrium constant, times the rate at which the two products would rejoin if every collision of hard spheres 5 Å across did so, and at most kT/h. A barrier to rejoining, a change of spin or the need to line up makes the real rate lower, perhaps by powers of ten. It's the forward rate alone, in the high-pressure limit, so a small molecule at a reactor's pressure can be far slower, and a surface far faster. The rates aren't checked against measurements, and an error of 10 kJ/mol changes one 8-fold at 300 °C. The methods share their entropies, whose error can be tenfold too, and isn't in the spread.", "200 °C": {"log10_of_the_rate_per_s": {"ωB97M-V": 10.6, "PBE0-D3(BJ)": 9.5, "r²SCAN-D4": 10.3, "ωB97M(2)": 10.3, "CCSD(T)": 10.7}, "spread_across_methods_in_powers_of_ten": 1.2, "in_ωB97M-V": {"set_by": "the products' parting", "ΔH_kJ_per_mol": 56, "log10_of_the_prefactor_of_exp(−ΔH/RT)_per_s": 16.8}}, "300 °C": {"log10_of_the_rate_per_s": {"ωB97M-V": 11.7, "PBE0-D3(BJ)": 10.8, "r²SCAN-D4": 11.5, "ωB97M(2)": 11.5, "CCSD(T)": 11.8}, "spread_across_methods_in_powers_of_ten": 1.0, "in_ωB97M-V": {"set_by": "the products' parting", "ΔH_kJ_per_mol": 55, "log10_of_the_prefactor_of_exp(−ΔH/RT)_per_s": 16.7}}, "400 °C": {"log10_of_the_rate_per_s": {"ωB97M-V": 12.5, "PBE0-D3(BJ)": 11.8, "r²SCAN-D4": 12.3, "ωB97M(2)": 12.3, "CCSD(T)": 12.6}, "spread_across_methods_in_powers_of_ten": 0.8, "in_ωB97M-V": {"set_by": "the products' parting", "ΔH_kJ_per_mol": 53, "log10_of_the_prefactor_of_exp(−ΔH/RT)_per_s": 16.6}}}, "species": [{"species": "AlCl3(AsH3)", "name": "(arsine)trichloroaluminium", "formula": "H3AlAsCl3", "spin": "singlet", "starts_relaxed": {"by the learned potential": 32, "by DFT, until clearly higher": 4}, "in_PBE0-D3(BJ)": {"bonds_to_the_centre": [{"ligand": "Cl", "count": 3, "distances_Å": {"Al–Cl": 2.102}, "bond_order": 0.86, "relaxed_force_constant_N_per_m": 238, "ligand's_intrinsic_charge_e": -0.4}, {"ligand": "AsH3", "count": 1, "distances_Å": {"Al–As": 2.577}, "bond_order": 0.5, "relaxed_force_constant_N_per_m": 64, "ligand's_intrinsic_charge_e": 0.32}], "angles_degrees": {"As–Al–Cl": [99, 100], "Cl–Al–Cl": [117]}, "centre's_charge_e": {"intrinsic": 0.86, "Bader": 2.4}, "dipole_moment_D": 5.23, "highest_filled_level_eV": -8.71, "orbital_gap_eV": 7.59, "zero_point_energy_kJ_per_mol": 77.2, "entropy_at_298_K_J_per_mol_K": 399, "strongest_harmonic_infrared_bands_[cm⁻¹,km/mol]": [[261, 70], [380, 52], [575, 280], [893, 62], [2288, 44]], "atoms_Å": "Al 0.000 0.000 0.000; Cl 1.396 -0.995 -1.216; Cl -1.621 0.935 -0.957; Cl -0.333 -0.779 1.924; As 1.387 2.082 0.620; H 1.863 2.979 -0.482; H 2.684 1.887 1.344; H 0.768 3.113 1.515"}}, {"species": "AlCl3", "name": "aluminium trichloride", "formula": "AlCl3", "spin": "singlet", "starts_relaxed": {"by the learned potential": 16, "by DFT, until clearly higher": 3}, "in_PBE0-D3(BJ)": {"bonds_to_the_centre": [{"ligand": "Cl", "count": 3, "distances_Å": {"Al–Cl": 2.068}, "bond_order": 0.96, "relaxed_force_constant_N_per_m": 283, "ligand's_intrinsic_charge_e": -0.35}], "angles_degrees": {"Cl–Al–Cl": [120]}, "centre's_charge_e": {"intrinsic": 1.05, "Bader": 2.4}, "dipole_moment_D": 0.0, "highest_filled_level_eV": -9.4, "orbital_gap_eV": 7.9, "zero_point_energy_kJ_per_mol": 12.7, "entropy_at_298_K_J_per_mol_K": 313, "strongest_harmonic_infrared_bands_[cm⁻¹,km/mol]": [[143, 14], [202, 31], [624, 345]], "atoms_Å": "Al 0.000 0.000 0.000; Cl 0.428 1.221 -1.613; Cl 1.444 -0.356 1.436; Cl -1.870 -0.864 0.178"}}, {"species": "AsH3", "name": "arsine", "formula": "H3As", "smiles": "[AsH3]", "spin": "singlet"}], "run_times": ["search over shapes, conformers and spins, with the learned potential OrbMol-v2, 3 runs (4 to 8 atoms): 15 to 36 s each on 4 vCPUs (AMD EPYC).", "PBE0-D3(BJ) relaxations and vibrations, in the DFT code, 3 runs (4 to 8 atoms): 25 to 402 s each on 4 vCPUs (AMD EPYC).", "single points in four functionals, with PBE0's charges and bond orders, in the DFT code, 3 runs (4 to 8 atoms): 11 to 72 s each on 4 vCPUs (AMD EPYC).", "CCSD(T) in a triple-zeta basis, and MP2 in a quadruple-zeta one, in the DFT code (8 atoms): 34 s on 16 vCPUs (AMD EPYC).", "CCSD(T) in a triple-zeta basis, and MP2 in a quadruple-zeta one, in the DFT code (4 atoms): 6 s on 8 vCPUs (AMD EPYC).", "CCSD(T) in a triple-zeta basis, and MP2 in a quadruple-zeta one, in the DFT code (4 atoms): 5 s on 4 vCPUs (AMD EPYC).", "PBE0-D3(BJ) single points of the two unrelaxed fragments, in the DFT code (4 atoms): 9 s on 4 vCPUs (AMD EPYC)."]}